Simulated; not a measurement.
{"formula": "HfZr3O8", "space_group": "P-1", "property": "barrier to an ion's migration", "of": {"ion": "O", "charge": -2, "mechanism": "vacancy", "path": "the easiest that leads in all three directions"}, "method": {"name": "r²SCAN in a supercell, on paths from nudged elastic bands in the learned potential PET-MAD", "program": "The DFT code, with UPET 0.3.1 and ASE 3.30 for the paths", "known_error": "For doubly charged ions in crystals without moments we have compared only four barriers with measurements, which plain r²SCAN missed by 0.1 to 0.3 eV, three of them too low."}, "notes": ["The barrier is the least energy, above the lowest form of one isolated vacancy, at which the hops that were found join into one network in three directions. The energy to make the vacancy, its binding to other defects, and zero-point motion are left out.", "The supercell has 96 atoms and repeats every 10.6 Å, with the crystal's lattice held. The vacancy is made by removing O²⁻, against a uniform background charge, so no polaron goes with it.", "The potential's own figures and the size corrections come from structures that the learned potential PET-MAD relaxed and DFT didn't. The potential was trained on r²SCAN, and has no notion of charge.", "Each energy has its own size correction, for the strain between the defect and its periodic copies, which the potential finds in a cell of 288 atoms.", "An element's sites are numbered in the order in which the structure lists them.", "The search follows a limited number of forms and hops, and can miss a lower path.", "Fixed settings of the search for hops, unless a run says otherwise: BFGS relaxes the defect's forms to 0.015 eV/Å or for 150 steps, whichever comes first. Each hop is first relaxed halfway along, in up to 5 of the roomiest ways past the atoms in between. Only hops that may bear on a barrier, and a few more, get a band, by one of those ways. Another way gets one only if its middle lies below that band's top, so a lower way can be missed. A band starts with 5 to 9 images between its ends, and has springs of 1 eV/Å² and the improved tangent. FIRE moves it to 0.3 eV/Å or for 25 steps, and then, with its top image climbing and looser limits for the others, to 0.04 eV/Å or for 80 steps. A band that passes a resting place is split there. A top image that hasn't settled is then moved on its own, by BFGS. A hop is given up if its ends relax to other places, if over 0.12 eV/Å is left on its top image, or if an atom jumps over 2.2 Å between images. In a larger cell BFGS relaxes each form and saddle to 0.01 eV/Å or for 110 steps, with a saddle kept from moving along its band. Any band still running 120 minutes into the search is stopped, and so is any relaxation at 180 minutes.", "Fixed settings of DFT's correction of a hop: it takes up to 10 quasi-Newton steps, which start from the potential's force constants and move no atom over 0.2 Å. They end once the next is predicted to change the energy by under 0.02 eV, or 0.06 after the last that is allowed, and that change is added. A saddle whose first forces reach 0.15 eV/Å (rms) is also tested by a step off it, if any step is left.", "The values leave out spin–orbit coupling.", "The remaining notes are on the crystal's structure and ground state.", "The gap in r²SCAN is typically 20 to 30% too narrow, by our tests."], "structure": {"cell": {"a": 5.144, "b": 5.322, "c": 10.43, "alpha": 89.94, "beta": 89.92, "gamma": 80.59}, "sites": [["Hf", "2i", 0.2236, 0.2091, 0.2291], ["Zr", "2i", 0.2233, 0.2091, 0.7292], ["Zr", "2i", 0.2245, 0.7098, 0.021], ["Zr", "2i", 0.224, 0.7095, 0.5214], ["O", "2i", 0.0488, 0.9766, 0.8782], ["O", "2i", 0.0497, 0.4786, 0.8709], ["O", "2i", 0.052, 0.9795, 0.3781], ["O", "2i", 0.0527, 0.4774, 0.3706], ["O", "2i", 0.4295, 0.3435, 0.583], ["O", "2i", 0.4305, 0.3447, 0.0842], ["O", "2i", 0.4308, 0.8467, 0.1667], ["O", "2i", 0.4322, 0.8427, 0.6669]], "relaxed_in": "r²SCAN", "starting_structure": "an ordered model of a disordered alloy, made by putting other elements into a structure from the Materials Project or the Crystallography Open Database and relaxing it with the learned potential PET-OMat"}, "values": {"barrier_in_all_three_directions_eV": 0.96, "hops_calculated_in_DFT": [{"between": "O6 and O2", "length_Å": 2.54, "saddle_above_the_lowest_form_eV": 0.75}, {"between": "O7 and O6", "length_Å": 2.81, "direction": "in the bc plane", "saddle_above_the_lowest_form_eV": 0.76}, {"between": "O8 and O5", "length_Å": 2.8, "saddle_above_the_lowest_form_eV": 0.77}, {"between": "O8 and O5", "length_Å": 2.8, "saddle_above_the_lowest_form_eV": 0.79}, {"between": "O5 and O4", "length_Å": 2.55, "saddle_above_the_lowest_form_eV": 0.82}, {"between": "O7 and O8", "length_Å": 2.57, "saddle_above_the_lowest_form_eV": 0.85}, {"between": "O6 and O6", "length_Å": 2.59, "saddle_above_the_lowest_form_eV": 0.93}, {"between": "O2 and O4", "length_Å": 2.58, "saddle_above_the_lowest_form_eV": 0.96}, {"between": "O5 and O5", "length_Å": 2.58, "direction": "along [1 2 −1]", "saddle_above_the_lowest_form_eV": 0.96}], "energy_above_the_lowest_form_eV": {"O7": 0.0, "O6": 0.04, "O8": 0.05, "O5": 0.06, "O2": 0.64, "O4": 0.7}, "neighbours_of_the_moving_ion": {"at_the_limiting_saddle": "2 Zr at 1.91 Å and 4 O at 2.55 to 2.70 Å", "nearest_other_atom_there": "O at 3.00 Å", "nearest_Zr_there_had_they_not_moved": "1.67 Å", "nearest_Zr_when_it_is_on_its_lattice_site": "3 at 2.05 to 2.16 Å"}, "size_correction_in_the_barrier_eV": -0.03, "by_the_learned_potential_alone": {"barrier_in_all_three_directions_eV": 1.13, "energies_along_the_limiting_hop_without_size_correction_eV": [0.05, 0.41, 0.93, 1.16, 0.97, 0.44, 0.06], "limiting_hop_bows_by_Å": 0.0}}, "ground_state": {"method": "r²SCAN", "program": "dft", "energy_above_hull_meV_per_atom": 0, "magnetic_order": "none"}, "notes_on_the_results": {"notes": ["As the potential relaxes it, without DFT, the vacancy is lowest at O7. It is 0.03 eV higher at O8, 0.05 eV higher at O6, 0.05 eV higher at O5 and 0.69 eV higher at O2.", "For 1 of the other saddles, DFT's energy is that of a structure which the potential relaxed and DFT didn't, since DFT's forces on it were already small.", "On the potential's vacancy and saddle, r²SCAN found forces of 0.09 eV/Å (rms). Relaxing them in r²SCAN moved atoms by up to 0.07 Å. That took 1 step for the vacancy and 1 step for the saddle.", "Of 53 candidate hops, the potential has a finished band for 18. With no correction for the cell's size, it has the limiting hop's top at 1.16 eV. The lowest hops that this calculation left to the potential are one from O7 to O6, of 2.79 Å in the bc plane, with its top at 0.74 eV; one from O7 to O1, of 2.54 Å, at 0.93 eV; one from O8 to O3, of 2.56 Å, at 1.12 eV. Those with no finished band include one from O2 to O1, of 2.65 Å along b, whose roughly relaxed middle lies at 1.77 eV.", "The easiest path, which crosses the crystal along b, takes 0.76 eV, by a calculation that rests partly on structures which only the potential relaxed.", "In the supercell the potential has 0.78 eV for the saddle that limits its own easiest path, and on the same structures, with no atom moved, a second potential, PET-OMat, has 0.75 eV."]}, "run_times": {"this_property": ["The learned potential PET-MAD, relaxations and nudged elastic bands for a vacancy's hops, then single points of the smaller cell in PET-OMat (95 atoms, at least 18 paths, minima and saddles relaxed again with 287 atoms): 11 min on 16 vCPUs (AMD EPYC).", "The learned potential PET-MAD, finite-difference Hessian to precondition DFT's steps, 15 runs (95 atoms): 75 s to 2.0 min each on 4 vCPUs, summing to 22 min.", "r²SCAN single point, 29 runs (95 atoms, 1 k-point, charged cell): 32 to 46 s each on 4 vCPUs (AMD EPYC), summing to 19 min.", "Together these used 5.8 vCPU-hours."]}}